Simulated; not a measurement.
{"step": "SiHF* → SiH* + F*", "face": "MnP-type RhSi(011)", "about": "Part of a network of reactions for the thermal atomic layer deposition of RhSi on itself. The slab was cut from the crystal at rev-vdW-DF2's lattice (a = 5.570, b = 3.107, c = 6.393 Å), and is 7.0 Å thick, with its lowest 50% of atoms held and Si outermost. In rev-vdW-DF2 it had the lowest surface energy of 38 endings of 9 low-index faces that aren't polar, each in its smallest cell, at chemical potentials midway between those of the film's equilibria with its two neighbouring solids. In rev-vdW-DF2's tests of this slab with Cl, CO and an adatom, a finer k-mesh than the energies' moved an energy of adsorption by up to 0.02 eV (1.2%), and more held layers by 0.05 eV (3.8%), where the percentages are of those energies' mean size. The film is taken to be this form of the crystal, though it may grow in another, or be amorphous.", "method": "Plane-wave PAW DFT in our DFT code. rev-vdW-DF2 made the structures and vibrations, from starts that learned potentials proposed, and r²SCAN+rVV10, optB88-vdW and RPBE are single points on those structures. optB88-vdW is close kin to rev-vdW-DF2, so their agreement shows little, and RPBE has no dispersion, so it binds large fragments too weakly. A star marks what is adsorbed. Each fragment is alone in its cell on a clean face, where a film that grows is crowded and rough. Energies are electronic, with no zero-point energy unless they say so. The slab is Rh48Si48, with its lowest 48 atoms held, in a cell of 1.58 nm² by 22.5 Å, with a dipole correction. Its k-mesh is 2×2 shifted for structures and 2×2 shifted for energies, which are extrapolated from a Gaussian smearing of 0.2 eV. Each energy had a search for lower electronic states. rev-vdW-DF2's also tested for a magnet, and the other methods have spin only where it found one. Wavenumbers are with the slab held still, so by the reduced mass the stretch of a bond to one of its atoms is too low, by up to about half where that atom is much the lighter. Reactants and products are each at their lowest found, and apart, from runs that aren't among those timed here. Atoms count as bonded within 1.22 times the sum of their covalent radii plus 0.1 Å, and hollows of different stacking aren't told apart.", "search": "The learned potential PET-MAD began 18 scans and 40 guesses with the bonds half made, and refined the lowest, which it also tried at 24 other places. Another learned potential climbed from 32 copies of the lowest tops. DFT tried 3 of the lowest paths, and a lower one may exist. Moves between sites and conformers are taken to be faster than the step. One calculator jumped between all these structures, which is the likely cause of any warning on its trajectory's energy.", "known_errors": ["Against 15 barriers of small molecules on Ru, Rh, Ir and NiAl, derived from measurements (three are those of functionals that match molecular beams, one of them RPBE), the mean absolute error was 0.41 eV (46% of the mean size) in rev-vdW-DF2, 0.50 (55%) in r²SCAN+rVV10, 0.35 (39%) in optB88-vdW and 0.16 (18%) in RPBE. On average rev-vdW-DF2 put the 7 from the gas 0.56 eV (77%) too low, the 5 splittings on the surface 0.29 eV (31%) too low and the 3 recombinations 0.28 eV (22%) too high. In rev-vdW-DF2, 29 differences between them of over 0.2 eV (0.87 on average) were 58% off, and 86% had the right sign. So rev-vdW-DF2 missed our pass mark (0.2 eV and 25%, with differences under 50% off and 85% right in sign). RPBE met it. Trends between faces are barely tested. No measured case had a halogen, a precursor or a large ligand, or was on Mo or a silicide.", "A random 162 steps were searched again on PET-MAD alone, about three times as hard and from another seed. In rev-vdW-DF2 its top was over 0.1 eV lower (about 14% of a typical barrier) in 24, and that much higher in 11. Only 10 of the lower ones were converged saddles that lead to the products, and those were at most 0.5 eV lower.", "As a test of the program alone, VASP made r²SCAN+rVV10 single points on the same structures for 1099 steps of smaller fragments without spin. Its barriers differed from our DFT code's by a mean 0.004 eV (0.6% of their mean size), and by at most 0.03."], "outcome": "The top is a saddle that was converged on DFT's forces, with a negative curvature along its mode. DFT relaxations from its two sides gave the structures before and after it. Those could stop at 0.05 eV/Å, so either may be a shelf and no true minimum.", "top_above_the_reactants_eV": {"rev-vdW-DF2": 0.46, "r²SCAN+rVV10": 0.51, "optB88-vdW": 0.46, "RPBE": 0.51, "range": "0.05 eV, 10% of their mean size (0.05 eV without RPBE)"}, "reaction_energy_eV": {"rev-vdW-DF2": -0.02, "r²SCAN+rVV10": -0.03, "optB88-vdW": -0.01, "RPBE": -0.17, "range": "0.16 eV, of values near zero (0.02 eV without RPBE)", "signs": "too near zero to tell"}, "rates": {"about": "By transition-state theory, at kT/h over the highest in free energy of the top and the two sides, with no tunnelling, diffusion or count of equivalent paths. Where two fragments meet, a constant is per site, and is to be multiplied by both coverages. The adsorbate's atoms vibrate harmonically on a rigid slab, with imaginary modes and those under 50 cm⁻¹ raised to that, which understates the entropy of what is loosely bound.", "°C": [200, 300, 400], "forward": {"rev-vdW-DF2_zero_point_change_to_the_top_eV": -0.04, "rev-vdW-DF2_prefactor_over_the_top_at_300_°C_per_s": "1.8e+12", "log10_rate_constant_per_s": {"rev-vdW-DF2": [7.7, 8.5, 9.1], "r²SCAN+rVV10": [7.2, 8.2, 8.8], "optB88-vdW": [7.7, 8.5, 9.1], "RPBE": [7.2, 8.1, 8.8], "range": [0.5, 0.4, 0.3], "range_without_RPBE": [0.5, 0.3, 0.3]}}, "backward": {"rev-vdW-DF2_zero_point_change_to_the_top_eV": -0.01, "rev-vdW-DF2_prefactor_over_the_top_at_300_°C_per_s": "3.0e+12", "log10_rate_constant_per_s": {"rev-vdW-DF2": [7.5, 8.3, 9.0], "r²SCAN+rVV10": [6.8, 7.8, 8.5], "optB88-vdW": [7.5, 8.4, 9.0], "RPBE": [5.3, 6.5, 7.4], "range": [2.2, 1.9, 1.6], "range_without_RPBE": [0.7, 0.6, 0.5]}}}, "in_rev-vdW-DF2": {"apart": {"SiHF*": "Si to 2 Rh", "F*": "F to 1 Si", "SiH*": "Si to 4 Rh and 2 Si"}, "along_the_path": {"before": {"eV_against_the_top_on_the_structures_mesh": -0.45, "parting_F1–Si2_Å": 1.62, "bonded": "Si to 2 Rh"}, "top": {"eV_against_the_top_on_the_structures_mesh": 0.0, "parting_F1–Si2_Å": 2.42, "bonded": "F to 1 Si; Si to 2 Rh"}, "after": {"eV_against_the_top_on_the_structures_mesh": -0.53, "parting_F1–Si2_Å": 4.14, "bonded": "F to 1 Si; Si to 3 Rh and 2 Si"}}, "at_the_top": {"bonds_to_the_slab_Å": {"F1–Si(s)": [1.7], "Si2–Rh(s)": [2.28, 2.28]}, "own_bonds_Å": {"Si2–H3": 1.5}, "bader_charge_e": -0.03, "bader_charges_e": {"F1": -0.87, "Si2": 1.45, "H3": -0.6}, "work_function_eV": {"clean": 4.84, "with_it": 4.78}, "d_band_centre_of_the_bonded_atoms_when_clean_eV": -2.06, "largest_move_of_a_slab_atom_Å": 0.2, "wavenumbers_cm-1": "51i 134 162 252 336 433 492 586 2081", "structure_Å": "F1 0.00 0.00 1.80; Si2 -0.45 2.31 1.22; H3 0.05 2.58 2.61; Si(s) 0.38 -0.38 0.19; Rh(s) 0.63 1.92 -0.74; Rh(s) -1.99 2.90 -0.36"}}, "run_times": ["a search for a fragment's poses with the learned potential PET-MAD (99 atoms): 167 s on 16 vCPUs (AMD EPYC).", "a search for a step's saddles with the learned potential PET-MAD (99 atoms): 1,153 s on 16 vCPUs (AMD EPYC).", "rev-vdW-DF2 search for a saddle and its ends in our DFT code, with the learned potential PET-MAD choosing the steps (99 atoms): 777 s on 16 vCPUs (AMD EPYC).", "rev-vdW-DF2 relaxation of a slab in our DFT code (96 atoms): 34 s on 16 vCPUs (AMD EPYC).", "rev-vdW-DF2 single point on a slab in our DFT code, with a search for lower electronic states, 3 runs (96 to 99 atoms): 20 to 244 s each on 16 vCPUs (AMD EPYC).", "r²SCAN+rVV10 single point on a slab in our DFT code, with a search for lower electronic states, 2 runs (96 to 99 atoms): 98 to 165 s each on 16 vCPUs (AMD EPYC, Intel Xeon).", "optB88-vdW single point on a slab in our DFT code, with a search for lower electronic states, 2 runs (96 to 99 atoms): 29 to 34 s each on 16 vCPUs (AMD EPYC).", "RPBE single point on a slab in our DFT code, with a search for lower electronic states, 2 runs (96 to 99 atoms): 19 to 21 s each on 16 vCPUs (AMD EPYC).", "searches for saddles and their ends with a learned potential, and not DFT (99 atoms): 15 s on one shared H100.", "rev-vdW-DF2 force constants of an adsorbate by finite differences in our DFT code (99 atoms): 390 s on 16 vCPUs (AMD EPYC)."]}